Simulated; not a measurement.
{"step": "Si2Cl6* → SiCl2SiCl3* + Cl*", "covered_by": "iPr-amd*, 2 in the cell, or 1.3 a nm²", "abbreviations": {"iPr-amd": "N,N'-diisopropylacetamidinate, C8H17N2"}, "face": "CoSi(100)", "about": "Part of a network of reactions for the thermal atomic layer deposition of CoSi on itself. The slab was cut from the crystal at rev-vdW-DF2's lattice (a = 4.419 Å), and is 7.5 Å thick, with its lowest 50% of atoms held and Co and Si outermost. In rev-vdW-DF2 it had the lowest surface energy, by only 1 to 3%, of 29 endings of 6 low-index faces that aren't polar, each in its smallest cell, at chemical potentials midway between those of the film's equilibria with its two neighbouring solids. In rev-vdW-DF2's tests of this slab with Cl, CO and an adatom, a finer k-mesh than the energies' moved an energy of adsorption by up to 0.008 eV (0.5%), a wider cell (where the site was the same) by 0.005 eV (0.3%), and more held layers by 0.01 eV (0.7%), where the percentages are of those energies' mean size. The clean slab has no moment in rev-vdW-DF2, but r²SCAN+rVV10 has a magnetic state that is 20 meV an atom lower, which isn't used.", "method": "Plane-wave PAW DFT in our DFT code. rev-vdW-DF2 made the structures and vibrations, from starts that learned potentials proposed, and r²SCAN+rVV10, optB88-vdW and RPBE are single points on those structures. optB88-vdW is close kin to rev-vdW-DF2, so their agreement shows little. RPBE has no dispersion, so it binds large fragments too weakly, to the slab and to each other. A star marks what is adsorbed. Energies are electronic, with no zero-point energy unless they say so. PET-MAD ran with D3 dispersion. The slab is Co64Si64, with its lowest 64 atoms held, in a cell of 1.56 nm² by 25 Å, with a dipole correction. Its k-mesh is 2×2 shifted for structures and 2×2 shifted for energies, which are extrapolated from a Gaussian smearing of 0.2 eV. Each energy had a search for lower electronic states. rev-vdW-DF2's also tested for a magnet, and the other methods have spin only where it found one. In a bond or a structure the slab's atoms are marked (s) and the layer's (l), and z is from the slab's highest atom under the layer alone. Atoms count as bonded within 1.22 times the sum of their covalent radii plus 0.1 Å, and hollows of different stacking aren't told apart. Wavenumbers are with the slab held still, so by the reduced mass the stretch of a bond to one of its atoms is too low, by up to about half where that atom is much the lighter. The layer is held still too, so the stretch of a heavy atom's bond to one of its light atoms can be several times too low. The layer's copies are spectators, and whatever the equation names is added to them. Every structure has that same count, which stay whole on the slab but are arranged anew, and its energy is taken against the layer alone, as its own search arranged it, which needn't be the lowest way. What is added can squeeze the spectators into the rest of a small cell, which can cost more than on a wide face at this coverage. Only a metal atom that is added, bare or in a complex, may bond to spectators, and not if one of its ligands is their like. Any other bond to one counts as another species, and so as another step. Whether such a layer would form, or last at a process's temperature, isn't tested here. Each reactant and product is at its lowest found, in a cell of its own with the whole layer. But Si2Cl6* was sought by landing the free molecule, so a lower form may lie behind a barrier. A path may pass through such a form, and the values still count from the given one.", "the_layer_alone_in_rev-vdW-DF2": {"copies_by_their_bonds": {"N to 1 Co; N to 1 Si": 2}}, "search": "The learned potential PET-MAD began 18 scans and 40 guesses with the bonds half made, tried tops in 96 further arrangements of the spectators, and refined the lowest. DFT tried 3 of its lowest paths, and a lower one may exist. Moves between sites, of the spectators too, are taken to be faster than the step.", "known_errors": ["Against 15 barriers of small molecules on Ru, Rh, Ir and NiAl, derived from measurements (three are those of functionals that match molecular beams, one of them RPBE), the mean absolute error was 0.41 eV (46% of the mean size) in rev-vdW-DF2, 0.50 (55%) in r²SCAN+rVV10, 0.35 (39%) in optB88-vdW and 0.16 (18%) in RPBE. On average rev-vdW-DF2 put the 7 from the gas 0.56 eV (77%) too low, the 5 splittings on the surface 0.29 eV (31%) too low and the 3 recombinations 0.28 eV (22%) too high. In rev-vdW-DF2, 29 differences between them of over 0.2 eV (0.87 on average) were 58% off, and 86% had the right sign. So rev-vdW-DF2 missed our pass mark (0.2 eV and 25%, with differences under 50% off and 85% right in sign). RPBE met it. Trends between faces are barely tested. No measured case had a halogen, a precursor or a large ligand, or was on Mo or a silicide.", "That check is of clean faces. Among spectators only two values were checked, water's binding among O on Ru and CO's barrier to burning among O on Rh (with 0.44 of a layer, against the measured 0.5), and the mean absolute error was 0.18 eV (20% of the mean size) in rev-vdW-DF2, 0.33 (37%) in r²SCAN+rVV10, 0.18 (21%) in optB88-vdW and 0.27 (30%) in RPBE. These are too few for a pass.", "A lower arrangement may exist. A fragment that is no step's reactant has seldom had such a start.", "Of 161 random states and tops on covered faces, a search twice as long from another seed found one lower by over 0.1 eV for 29 (18%), by 1.12 eV at most, and only a higher one for 25. It found one for 1 of the 2 that had none.", "In 14 random cases with no spin in the narrower cells, VASP's r²SCAN+rVV10 gave the saddles' heights over their two ends within 0.008 eV of this program's on average (1.0% of their mean size), and 0.04 eV at worst."], "outcome": "The top is a saddle that was converged on DFT's forces, with a negative curvature along its mode. DFT relaxations from its two sides gave the structures before and after it. Those could stop at 0.05 eV/Å, so either may be a shelf and no true minimum.", "top_above_the_reactants_eV": {"covered": {"rev-vdW-DF2": 0.08, "r²SCAN+rVV10": 0.13, "optB88-vdW": 0.04, "RPBE": 0.08, "range": "0.09 eV, of values near zero (0.09 eV without RPBE)"}, "clean": {"rev-vdW-DF2": 0.16, "r²SCAN+rVV10": 0.21, "optB88-vdW": 0.11, "RPBE": 0.09}}, "top_above_the_free_molecule_eV": {"covered": {"rev-vdW-DF2": -1.27, "r²SCAN+rVV10": -1.39, "optB88-vdW": -1.52, "RPBE": 1.45, "range": "2.97 eV, 211% of their mean size (0.25 eV without RPBE)", "signs": "differ, but only by RPBE's"}, "clean": {"rev-vdW-DF2": -1.58, "r²SCAN+rVV10": -1.65, "optB88-vdW": -1.67, "RPBE": 0.23}}, "rise_of_the_top_from_the_clean_face_eV": {"rev-vdW-DF2": 0.31, "r²SCAN+rVV10": 0.26, "optB88-vdW": 0.15, "RPBE": 1.22, "range": "1.07 eV, 221% of their mean size (0.16 eV without RPBE)", "signs": "agree"}, "entrance": "PET-MAD pressed the molecule through the layer onto the slab and lifted it off in several ways, and DFT relaxed only the highest point of the lowest one or two, with the height of its centre held and springs that keep its bonds from stretching far, which can raise it. A point whose layer then moved by over 0.8 Å is passed over, so the easiest way in may be lower. It lay 7.4 Å from the slab, and at -0.19 eV against the free molecule in rev-vdW-DF2. So no clear barrier over the gas was seen, but the potential may hide one further in.", "rates": {"about": "By transition-state theory, at kT/h over the highest in free energy of the top and the two sides, with no tunnelling, diffusion or count of equivalent paths. Where two fragments meet, a constant is per site, and is to be multiplied by both coverages. The adsorbate's atoms vibrate harmonically on a rigid slab, with imaginary modes and those under 50 cm⁻¹ raised to that, which understates the entropy of what is loosely bound. They leave out the layer's own vibrations and the entropy of its arrangements. The products apart have no energy here, so no rise to them is counted.", "°C": [200, 300, 400], "forward": {"rev-vdW-DF2_zero_point_change_to_the_top_eV": -0.01, "rev-vdW-DF2_prefactor_over_the_top_at_300_°C_per_s": "4.1e+12", "log10_rate_constant_per_s": {"rev-vdW-DF2": [11.8, 12.0, 12.1], "r²SCAN+rVV10": [11.4, 11.6, 11.7], "optB88-vdW": [12.3, 12.3, 12.4], "RPBE": [11.9, 12.0, 12.1], "range": [0.9, 0.7, 0.7], "range_without_RPBE": [0.9, 0.7, 0.7]}}, "from_the_gas": {"about": "Of an ideal gas that is trapped at every collision, and then either leaves or takes this step, on 15 sites a nm². It assumes a free way to where the path begins, which may be a ready hole in the layer, so the real chance may be orders of magnitude lower.", "collisions_per_site_and_s_at_10_Pa": [4900.0, 4500.0, 4100.0], "log10_chance_per_collision_if_the_way_in_is_free": {"rev-vdW-DF2": [0.0, 0.0, 0.0], "r²SCAN+rVV10": [0.0, 0.0, 0.0], "optB88-vdW": [0.0, 0.0, 0.0], "RPBE": [-21.3, -18.4, -16.4], "range": [21.3, 18.4, 16.4], "range_without_RPBE": [0.0, 0.0, 0.0]}}}, "in_rev-vdW-DF2": {"apart": {"Si2Cl6*": "Si to 1 Co; Cl to 1 Co (×2)", "Cl*": "Cl to 1 Co and 1 Si"}, "along_the_path": {"before": {"eV_against_the_top_on_the_structures_mesh": -0.08, "parting_Si2–Cl4_Å": 2.38, "bonded": "Si to 1 Co; Cl to 1 Co (×2)"}, "top": {"eV_against_the_top_on_the_structures_mesh": 0.0, "parting_Si2–Cl4_Å": 2.72, "bonded": "Si to 1 Co; Cl to 1 Co"}, "after": {"eV_against_the_top_on_the_structures_mesh": -0.22, "parting_Si2–Cl4_Å": 4.25, "bonded": "Si to 1 Co; Cl to 1 Co and 1 Si"}}, "at_the_top": {"bonds_to_the_slab_Å": {"Si2–Co(s)": [2.29], "Cl4–Co(s)": [2.22]}, "own_bonds_Å": {"Cl1–Si2": 2.14, "Si2–Cl3": 2.19, "Si2–Si5": 2.41, "Si5–Cl6": 2.09, "Si5–Cl7": 2.07, "Si5–Cl8": 2.09}, "bader_charge_e": -0.87, "bader_charges_e": {"Cl1": -0.73, "Si2": 1.38, "Cl3": -0.7, "Cl4": -0.56, "Si5": 1.94, "Cl6": -0.73, "Cl7": -0.72, "Cl8": -0.74}, "work_function_eV": {"the_layer_alone": 3.44, "with_it": 4.4}, "wavenumbers_cm-1": "48i 31 49 57 63 69 91 100 110 111 134 140 169 177 192 200 242 274 351 368 436 507 511 535", "to_the_nearest_spectators_Å": ["Cl1–H(l) 2.65", "Cl3–C(l) 3.24"], "structure_Å": "Cl1 0.00 0.00 2.92; Si2 -0.70 1.87 2.15; Cl3 1.02 3.10 2.69; Cl4 -3.00 0.42 1.89; Si5 -2.13 2.53 3.98; Cl6 -1.17 3.75 5.38; Cl7 -2.83 0.97 5.14; Cl8 -3.79 3.60 3.31; Co(s) -0.19 2.65 0.06; Co(s) -3.21 -0.37 -0.17; H(l) 2.62 0.36 3.13; C(l) 1.77 6.24 2.53"}}, "notes": ["Some of the clean face's values are from a cell of another width.", "In RPBE the reactant lies above the free molecule at this structure, so barriers and rates from that state mean little there."], "doubts": ["Some of these results are doubtful; see the notes after them."], "notes_on_the_results": {"doubts": ["In rev-vdW-DF2 2 of 5 starts of Si2Cl6* on the clean face didn't stay as they were. The lowest of those became SiCl2SiCl3* + Cl*, 0.03 eV above the given state, which may be short-lived."]}, "run_times": ["a search for a fragment's layers with the learned potential PET-MAD (236 atoms): 4,004 s on 16 vCPUs (AMD EPYC).", "anneals by molecular dynamics, and relaxations with a learned potential, and not DFT (182 atoms): 47 s on one shared H100.", "relaxations with a learned potential, and not DFT (182 atoms): 3 s on one shared H100.", "rev-vdW-DF2 relaxation of a slab in our DFT code, 4 runs (182 atoms): 355 to 525 s each on 16 vCPUs (AMD EPYC).", "rev-vdW-DF2 single point on a slab in our DFT code, with a search for lower electronic states, 3 runs (182 to 190 atoms): 168 to 2,221 s each on 16 vCPUs (AMD EPYC, Intel Xeon).", "a search for a fragment's poses with the learned potential PET-MAD (136 atoms): 1,127 s on 16 vCPUs (AMD EPYC).", "a search for a step's saddles with the learned potential PET-MAD, 2 runs (136 to 190 atoms): 977 to 3,086 s each on 16 vCPUs (AMD EPYC, Intel Xeon).", "a search for a fragment's poses among spectators with the learned potential PET-MAD (190 atoms): 2,032 s on 16 vCPUs (AMD EPYC).", "rev-vdW-DF2 search for a saddle and its ends in our DFT code, with the learned potential PET-MAD choosing the steps (190 atoms): 2,274 s on 16 vCPUs (Intel Xeon).", "r²SCAN+rVV10 single point on a slab in our DFT code, with a search for lower electronic states, 2 runs (182 to 190 atoms): 271 to 472 s each on 16 vCPUs (AMD EPYC).", "optB88-vdW single point on a slab in our DFT code, with a search for lower electronic states, 2 runs (182 to 190 atoms): 71 to 186 s each on 16 vCPUs (AMD EPYC, Intel Xeon).", "RPBE single point on a slab in our DFT code, with a search for lower electronic states, 2 runs (182 to 190 atoms): 44 to 64 s each on 16 vCPUs (AMD EPYC, Intel Xeon).", "rev-vdW-DF2 force constants of an adsorbate by finite differences in our DFT code, 2 runs (190 atoms): 824 to 910 s each on 16 vCPUs (AMD EPYC)."]}